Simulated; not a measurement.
{"formula": "ScIn3S6", "space_group": "R3", "property": "quasiparticle band gap", "method": {"name": "G₀W₀ from r²SCAN, without phonons or spin–orbit coupling, but for the values that name the coupling", "program": "dft", "known_error": "In our tests on 16 semiconductors with heavy atoms, none an oxide, G₀W₀ from r²SCAN missed the measured band gap by 0.2 eV on average without spin–orbit coupling, and by 0.13 with it."}, "notes": ["For the gap with spin–orbit coupling, each band edge is moved as the coupling moves it in r²SCAN.", "The DFT code gives the quasiparticle levels, and our own scripts extrapolate them in plane waves and k-points and interpolate them onto a denser mesh of k-points.", "Coordinates of k are in the reciprocal axes of the conventional cell."], "structure": {"cell": {"a": 6.57, "c": 17.694}, "sites": [["Sc", "3a", 0, 0, 0], ["In", "3a", 0, 0, 0.2049], ["In", "3a", 0, 0, 0.4971], ["In", "3a", 0, 0, 0.7025], ["S", "9b", 0.0022, 0.701, 0.0978], ["S", "9b", 0.0077, 0.3085, 0.5984]], "relaxed_in": "r²SCAN", "starting_structure": "a calculated one from the Alexandria database"}, "values": {"band_gap_eV": 2.4, "gap_type": "indirect", "valence_top_at": "near k = (0.17, 0.17, 0)", "conduction_bottom_at": "Γ", "least_direct_gap_eV": 2.53, "least_direct_gap_at": "Γ", "numerical_error_eV": 0.05, "quasiparticle_weight_at_valence_top": 0.75, "quasiparticle_weight_at_conduction_bottom": 0.79, "gap_between_the_same_states_in_r²SCAN_eV": 1.9, "gap_between_the_same_states_with_bare_exchange_eV": 8.0, "band_gap_with_spin_orbit_eV": 2.38, "least_direct_gap_with_spin_orbit_eV": 2.51}, "ground_state": {"method": "r²SCAN", "program": "dft", "energy_above_hull_meV_per_atom": 38, "band_gap_eV": 1.89, "magnetic_order": "none"}, "notes_on_the_results": {"notes": ["In r²SCAN the conduction-band bottom lies elsewhere, at the zone-boundary point k = (0, 0, 1.5). G₀W₀ puts the band there 0.29 eV above its own bottom.", "On 27 k-points, with the screening and the empty bands cut off at 100 eV, G₀W₀'s gap is an unconverged 2.39 eV. Extrapolating the mesh, from 16 and 27 points, changes that by 0.00 eV. Extrapolating the basis, by runs with harder PAW files and cutoffs of up to 260 eV on a coarser mesh, and by a remainder that is fitted to higher cutoffs in small cells, changes it by +0.01 eV. An edge lies between the mesh's points, where the correction is interpolated. The numerical error is about ±0.05 eV, mostly from the basis.", "Spin–orbit coupling changes r²SCAN's gap by under 0.02 eV."]}, "run_times": {"this_property": ["G₀W₀@r²SCAN quasiparticle energies with their ground state, 5 runs (10 atoms): from 9 s (4 k-points, 544 bands, 100 eV screening cutoff) to 45 s (3×3×3 k-mesh, 544 bands, 100 eV screening cutoff) on 4 vCPUs (AMD EPYC), summing to 1.8 min.", "G₀W₀@r²SCAN quasiparticle energies with their ground state (10 atoms, 4 k-points, 2,154 bands, 260 eV screening cutoff): 23 s on 16 vCPUs (AMD EPYC).", "r²SCAN single point with band energies, 2 runs (10 atoms, 50 k-points): 4 s (bands at 5 k-points) and 12 s (bands at 2 k-points) on 4 vCPUs.", "r²SCAN+SOC single point with band energies (10 atoms, 50 k-points, with a search for the band edges over many further k-points): 4 s on one H100 GPU.", "Together these used 14 vCPU-minutes and 4 s of an H100."]}}